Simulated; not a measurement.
{"formula": "ZnSO4", "space_group": "Pmn2_1", "property": "band gap", "method": {"name": "HSE06, without phonons or spin–orbit coupling, but for the values that name the coupling", "program": "dft"}, "notes": ["Coordinates of k are in the reciprocal axes of the conventional cell."], "structure": {"cell": {"a": 5.879, "b": 4.7, "c": 4.638}, "sites": [["Zn", "2a", 0, 0.0885, 0], ["S", "2a", 0, 0.6669, 0.4381], ["O", "2a", 0, 0.3704, 0.3468], ["O", "2a", 0, 0.6953, 0.7517], ["O", "4b", 0.2001, 0.8216, 0.3093]], "relaxed_in": "r²SCAN", "starting_structure": "a calculated one from the Open Quantum Materials Database"}, "values": {"band_gap_eV": 6.23, "gap_type": "indirect", "valence_top_at": "zone-boundary point k = (0, 0.5, 0)", "conduction_bottom_at": "Γ", "least_direct_gap_eV": 6.38, "least_direct_gap_at": "Γ", "band_gap_with_spin_orbit_eV": 6.23}, "ground_state": {"method": "r²SCAN", "program": "dft", "energy_above_hull_meV_per_atom": 29, "band_gap_eV": 4.9, "magnetic_order": "none"}, "notes_on_the_results": {"notes": ["Spin–orbit coupling doesn't change the gap in r²SCAN on this structure, and so is taken not to change HSE06's.", "The remaining notes are on the crystal's structure and ground state.", "The crystal lies 29 meV per atom above another structure of this formula, one built by analogy with a form of MgSO₄, in space group Cmcm.", "Another structure of this formula, a measured one (COD 9009831) in space group Pnma, lies 27 meV per atom below the crystal."], "on_the_method": {"known_error": "In our tests on 19 crystals other than halides to which it gave over 6 eV, HSE06 missed the measured gap, mostly an edge of absorption, by 0.65 eV on average, and was usually too narrow."}}, "run_times": {"this_property": ["HSE06 single point with band energies (12 atoms, 54 k-points, bands at 6 k-points): 13 s on 16 vCPUs (Intel Xeon).", "r²SCAN+SOC single point with band energies (12 atoms, 72 k-points, with a search for the band edges over many further k-points): 18 s on 16 vCPUs (Intel Xeon).", "Together these used 8.3 vCPU-minutes.", "Of these, the runs added for a study of the band edges with spin–orbit coupling (methods run: r²SCAN+SOC) used 4.8 vCPU-minutes.", "A calculation may also rest on runs that weren't added for it."]}}